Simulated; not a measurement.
{"formula": "Al11O15N", "space_group": "P1", "property": "piezoelectric response", "method": {"name": "r²SCAN, from the Berry phases and stresses of strained cells, the Born charges and the vibrations at Γ, at 0 K", "program": "dft", "known_error": "In our tests of r²SCAN on three crystals like wurtzite, d₃₃ was 2 to 20% from the measured one, and a soft crystal's coefficients, or those whose electrons' and atoms' parts largely cancel, can be much further off."}, "notes": ["But for a few atoms, the crystal's cell is nearly 2 copies of a smaller one. The smaller cell's bands and phonon branches are folded into this one's zone, so a gap may be direct, or a state or mode lie at Γ, only by that folding.", "The coefficients are the independent ones of one domain, in Voigt's notation, with x along a and y in the plane of a and b. e is for a held strain, and d for a free crystal.", "The remaining notes are on the crystal's structure and ground state.", "The gap in r²SCAN is typically 20 to 30% too narrow, by our tests."], "values": {"largest_longitudinal_e_C_per_m2": 0.24, "largest_longitudinal_d_pC_per_N": 1.2, "largest_shear_d_pC_per_N": 2.1, "size_of_hydrostatic_d_pC_per_N": 0.3, "largest_longitudinal_g_mV_m_per_N": 14.7, "largest_thickness_coupling_k2_percent": 0.2, "largest_shear_thickness_coupling_k2_percent": 0.5, "largest_clamped_film_e31f_C_per_m2": 0.25, "largest_harvesting_figure_GPa": 0.8, "e_C_per_m2": {"e11": 0.02, "e12": 0.01, "e13": 0.02, "e14": 0.02, "e15": -0.03, "e16": 0.17, "e21": 0.14, "e22": 0.1, "e23": -0.07, "e24": -0.03, "e25": -0.01, "e26": 0.01, "e31": -0.04, "e32": -0.06, "e33": 0.16, "e34": -0.02, "e35": 0.05, "e36": -0.02}, "d_pC_per_N": {"d11": 0.0, "d12": 0.0, "d13": 0.1, "d14": 0.0, "d15": -0.2, "d16": 2.0, "d21": 0.6, "d22": 0.4, "d23": -0.7, "d24": -0.1, "d25": 0.0, "d26": 0.1, "d31": -0.4, "d32": -0.4, "d33": 0.9, "d34": -0.1, "d35": 0.2, "d36": -0.1}}, "structure": {"cell": {"a": 5.58, "b": 5.642, "c": 7.872, "alpha": 89.85, "beta": 88.84, "gamma": 89.77}, "sites": [["Al", "1a", 0, 0, 0], ["Al", "1a", 0.0009, 0.4875, 0.0002], ["Al", "1a", 0.0145, 0.2455, 0.6168], ["Al", "1a", 0.0311, 0.7396, 0.3555], ["Al", "1a", 0.2668, 0.2421, 0.2382], ["Al", "1a", 0.2721, 0.7498, 0.7372], ["Al", "1a", 0.5007, 0.745, 0.1191], ["Al", "1a", 0.5196, 0.236, 0.8568], ["Al", "1a", 0.5343, 0.002, 0.4844], ["Al", "1a", 0.5328, 0.4884, 0.4743], ["Al", "1a", 0.7596, 0.7499, 0.738], ["O", "1a", 0.0163, 0.9745, 0.7453], ["O", "1a", 0.0171, 0.5157, 0.7461], ["O", "1a", 0.035, 0.4869, 0.2278], ["O", "1a", 0.0365, 0.9951, 0.2283], ["O", "1a", 0.242, 0.7405, 0.978], ["O", "1a", 0.2484, 0.2436, 0.9927], ["O", "1a", 0.2812, 0.2465, 0.4818], ["O", "1a", 0.283, 0.7342, 0.4968], ["O", "1a", 0.497, 0.4889, 0.245], ["O", "1a", 0.4975, 0.9958, 0.2508], ["O", "1a", 0.5161, 0.5079, 0.7297], ["O", "1a", 0.7531, 0.2488, 0.4987], ["O", "1a", 0.7619, 0.7383, 0.4896], ["O", "1a", 0.7754, 0.7425, 0.9853], ["O", "1a", 0.7877, 0.2458, 0.972], ["N", "1a", 0.5149, 0.9737, 0.727]], "relaxed_in": "r²SCAN", "starting_structure": "a calculated one from the Materials Project"}, "ground_state": {"method": "r²SCAN", "program": "dft", "energy_above_hull_meV_per_atom": 53, "magnetic_order": "none"}, "notes_on_the_results": {"notes": ["Elastic constants, with the atoms free and no field: C₁₁ = 415, C₁₂ = 68.0, C₁₃ = 170, C₂₂ = 445, C₂₃ = 163, C₃₃ = 322, C₄₄ = 177, C₅₅ = 165 and C₆₆ = 85.0 GPa, among others.", "The longitudinal e is largest in size along (x, y, z) = (0.77, 0.63, −0.13), at +0.24 C/m². Of that, +0.01 comes from the electrons with the atoms held, and +0.23 from the atoms' shifts, to which the vibration at 551 cm⁻¹ (64% O and 34% Al, by kinetic energy) gives +0.12.", "A plate's most nearly longitudinal thickness vibration has a coupling k² of up to 0.2%, with the plate's normal along (x, y, z) = (0.75, 0.65, −0.10). Along it, the static permittivity with the cell held is 9.1, and the stiffness against stretching is 332 GPa. A shear thickness vibration's k² is up to 0.5%, with the normal along (x, y, z) = (−0.46, −0.52, 0.72). Its motion is along (x, y, z) = (0.50, 0.50, 0.71), with an e of 0.18 C/m² in size and a stiffness at zero field of 82.9 GPa. The static permittivity along that normal is 9.0.", "In a film that its substrate holds in the plane, the transverse coefficient e₃₁,f, which is the charge on its faces for a stretch in the plane, is up to 0.25 C/m² in size, with the film's normal along (x, y, z) = (−0.85, −0.30, 0.43). With that normal, e₃₁,f is +0.25 C/m² for a stretch along (x, y, z) = (0.53, −0.49, 0.69), against +0.03 for one across that. Of the +0.25, +0.01 comes from the electrons with the atoms held, and +0.24 from the atoms' shifts, to which the vibration at 526 cm⁻¹ (56% O and 44% Al, by kinetic energy) gives +0.13. The harvesting figure e₃₁,f²/ε is up to 0.8 GPa, with the normal along (x, y, z) = (−0.85, −0.30, 0.44), where the film's relative permittivity is 9.2.", "In size, the largest longitudinal d is 1.2 pC/N, along (x, y, z) = (0.77, 0.62, −0.14). The largest voltage coefficient g of a plate with electrodes on its faces, which is d over the free crystal's permittivity, both along its normal, is 14.7 mV m/N, along (x, y, z) = (0.77, 0.62, −0.13). The largest shear coefficient of any cut is 2.1 pC/N in size, with the field along (x, y, z) = (−0.45, −0.53, 0.72), and the shear in a plane that contains the field. The hydrostatic coefficient, which is the polarisation that an equal pressure on all sides gives, is 0.3 pC/N in size."]}, "run_times": {"this_property": ["r²SCAN DFPT Γ-point phonons, permittivity and Born charges with their ground state (27 atoms, 36 k-points, further k-points of its own for the field's response): 62 s on 16 vCPUs (AMD EPYC).", "r²SCAN single point with Berry-phase polarisation, 13 runs (27 atoms, 100 k-points): 34 to 61 s each on 16 vCPUs (AMD EPYC), summing to 8.7 min.", "Together these used 2.6 vCPU-hours."]}}